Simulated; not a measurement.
{"guest": "H", "face": "tetragonal MoSi₂(112)", "about": "H on the face and between the atoms under it. That bears on whether it gathers at the face of a growing film of MoSi2, or is buried in it. The face was cut from the crystal with a = 3.22, c = 7.87 Å, with Si outermost. Its outer atoms shift off their symmetric places, in patterns that lie within 0.02 eV a cell of one another.", "coverage": "8 H atoms in the cell, or 9.7 on each nm². One goes under the face while the others stay on their sites.", "method": "Plane-wave PAW DFT in VASP 6.6.1, with its usual datasets at 450 eV. rev-vdW-DF2 made the structures, from the proposals of the learned potential PET-MAD. RPBE, BEEF-vdW and r²SCAN+rVV10 are single points on those, with all lengths scaled to each one's own lattice. The face is an ideal one, in a small cell with no other defect, and energies are electronic unless they say otherwise. The slab is Mo20Si48, 10.3 Å thick with its lowest 20 atoms held, in a cell of 0.83 nm² by 24 Å. Its k-mesh is 3×2 shifted for structures and 4×4 shifted for energies, which are extrapolated from a Gaussian smearing of 0.2 eV, and have a dipole correction. The slab's runs have no spin, and each state was tested for a magnet from one start in rev-vdW-DF2. As the clean slab relaxed, an atom moved by 0.34 Å from the ideal cut. Against rev-vdW-DF2's, lengths are +0.5% in RPBE, +0.0% in BEEF-vdW, -0.5% in r²SCAN+rVV10. A depth is measured from the surface that a ball of radius 4 Å traces as it rolls over the film's nuclei. An atom is on the face where that is negative, shallow down to 2.15 Å, and deep from there to 4.3 Å.", "search": "PET-MAD relaxed 64 layers on the lone atom's sites, and DFT 3 of them. The layer is the lowest whose atoms all stay apart and on the face. The atom that goes under is PET-MAD's most weakly bound, among those whose removal moves no other by over 0.9 Å, if there are any. PET-MAD relaxed 480 starts of that atom, on the face and under it, and found 140 minima that leave the other atoms on their sites. DFT relaxed the lowest few of each zone, and also started in up to three shallow holes where PET-MAD has no minimum. A zone's state is the lowest that ended there. Any structure in which whole planes of the film had slid was set aside, even if lower, since these values are for the unfaulted film. PET-MAD then tried 96 bands between near minima, and 48 pushes of the atom. A top is the highest saddle that DFT converged on the lowest route that was found between two states, and was followed down on both sides. A route may begin at any site on the face whose depth is less than −0.8 Å, since moves along the face are taken to be easier. A lower state or route may exist, and a hop this near the face needn't have the bulk's barrier.", "known_errors": ["Our check against measurements, mostly quoted ones, had only lone atoms in pure metals, with no halogen and only two on a lattice site. It added the interstitials' zero-point energies. For the deepest H's energy against the enthalpy of solution in the bulk, in 14 cases (H), rev-vdW-DF2 was off by a mean 0.11 eV (24% of their mean size), and by 21% in the changes between them, which met our mark. The first figure is 42% in RPBE, 52% in BEEF-vdW and 23% in r²SCAN+rVV10. For the face's state against the deepest, beside the enthalpy of segregation, in 15 cases (C, S, Si and H), rev-vdW-DF2 was off by a mean 0.29 eV (23% of their mean size), and by 56% in the changes between them, which missed our mark. The first figure is 25% in RPBE, 25% in BEEF-vdW and 30% in r²SCAN+rVV10. Those on a lattice site were off by 0.70 eV (50%) and 0.75 eV (79%), against measurements that we had marked beforehand as weak.", "For the barriers against measured ones, most of which are of diffusion in the bulk and were set beside the inner hop's, in 15 cases (C, H, N and O), rev-vdW-DF2 was off by a mean 0.24 eV (18% of their mean size), and by 34% in the changes between them, which missed our mark. The first figure is 17% in RPBE, 19% in BEEF-vdW and 19% in r²SCAN+rVV10.", "In random samples, the differences between a case's states and tops moved by a mean 0.01 eV (1% of their mean size) and at most 0.10 eV, in 174 cases, with two more k-points each way in rev-vdW-DF2. Lone atoms' formation energies then moved by a mean 0.01 eV (1% of their mean size) and at most 0.14 eV, in 171 cases. The Bader charges' grid wasn't tested.", "Our DFT code, a second code with its own datasets, differed on the energies between states and tops by a mean 0.02 eV (1% of their mean size) and at most 0.14 eV, in 122 cases, and in r²SCAN+rVV10 by a mean 0.02 eV (1% of their mean size) and at most 0.15 eV, in 122 cases. It didn't repeat the formation energies.", "On lattice sites, a larger slab moved those differences in rev-vdW-DF2 by a mean 0.11 eV (13% of their mean size) and at most 0.53 eV, in 18 cases, and the formation energies by a mean 0.09 eV (5% of their mean size) and at most 0.59 eV, in 20 cases.", "Between the atoms, a larger slab moved those differences in rev-vdW-DF2 by a mean 0.08 eV (4% of their mean size) and at most 0.37 eV, in 9 cases, and the formation energies by a mean 0.05 eV (4% of their mean size) and at most 0.20 eV, in 9 cases.", "With three times the starts, on the same potential, 1 of 119 states and 1 of 15 tops were new or over 0.05 eV lower."], "states": {"on the face": {"mean_formation_energy_eV": {"from": "½ H2, in the gas", "rev-vdW-DF2": -0.36, "RPBE": -0.27, "BEEF-vdW": -0.26, "r²SCAN+rVV10": -0.43, "range": "0.17 eV, 52% of their mean size", "signs": "agree"}, "in_rev-vdW-DF2": {"depth_Å": -1.17, "height_over_the_clean_face's_outermost_atoms_Å": 0.57, "nearest_neighbours_Å": {"Mo": [1.76], "Si": [1.94]}, "nearest_other_guest_Å": 2.27, "bader_charge_e": -0.32, "largest_move_of_a_film_atom_Å": 0.61, "strain_energy_of_the_film_without_its_guests_on_the_structures_mesh_eV": 0.4, "wavenumbers_cm-1": "418 568 1743", "it_and_its_neighbours_Å": "H 0.00 0.00 0.57; Mo -0.26 -0.41 -1.12; Si -0.65 1.79 0.17; H -0.60 1.89 1.67; H 0.07 -2.66 1.67; H -0.53 -4.55 0.57; H 3.94 1.89 1.67; H -4.48 -2.66 1.67; H -0.53 4.54 0.57; H -4.55 0.00 0.57"}}, "shallow": {"energy_over_that_on_the_face_eV": {"rev-vdW-DF2": 1.06, "RPBE": 1.08, "BEEF-vdW": 1.12, "r²SCAN+rVV10": 1.16, "range": "0.10 eV, 9% of their mean size", "signs": "agree"}, "in_rev-vdW-DF2": {"depth_Å": 1.78, "height_over_the_clean_face's_outermost_atoms_Å": -2.49, "nearest_neighbours_Å": {"Mo": [1.83, 1.89], "Si": [1.9, 1.91]}, "nearest_other_guest_Å": 3.43, "bader_charge_e": -0.45, "largest_move_of_a_film_atom_Å": 0.59, "strain_energy_of_the_film_without_its_guests_on_the_structures_mesh_eV": 0.75, "wavenumbers_cm-1": "707 1047 1311", "it_and_its_neighbours_Å": "H 0.00 0.00 -2.49; Mo -1.02 -1.42 -3.05; Mo 1.25 -0.27 -1.09; Si 1.32 -0.29 -3.82; Si -1.11 0.99 -1.29; H -3.59 1.95 1.68; H -3.08 -2.49 1.69; H 1.10 4.66 0.61; H 1.01 2.03 1.68; H 1.57 -2.52 1.67; H 0.98 -4.40 0.58; H 1.48 0.08 0.60"}}, "deep": {"energy_over_that_on_the_face_eV": {"rev-vdW-DF2": 1.19, "RPBE": 1.2, "BEEF-vdW": 1.23, "r²SCAN+rVV10": 1.27, "range": "0.08 eV, 7% of their mean size", "signs": "agree"}, "in_rev-vdW-DF2": {"depth_Å": 3.04, "height_over_the_clean_face's_outermost_atoms_Å": -3.52, "nearest_neighbours_Å": {"Si": [1.78, 1.84], "Mo": [1.84, 1.88]}, "nearest_other_guest_Å": 4.64, "bader_charge_e": -0.54, "largest_move_of_a_film_atom_Å": 0.59, "strain_energy_of_the_film_without_its_guests_on_the_structures_mesh_eV": 0.72, "wavenumbers_cm-1": "935 1063 1302", "it_and_its_neighbours_Å": "H 0.00 0.00 -3.52; Si 1.28 0.18 -2.29; Si -1.26 -1.00 -4.41; Mo -1.16 1.34 -3.04; Mo 1.11 0.19 -5.03; H -3.74 0.14 1.69; H 1.41 4.74 1.69; H 0.86 2.87 0.58; H 0.79 0.22 1.71; H 1.45 -4.34 1.67; H -3.70 2.89 0.57; H 1.36 -1.67 0.59"}}}, "barriers": {"rates": "By transition-state theory for one atom, at kT/h over the highest in free energy of the top and the two states, with no tunnelling or count of equivalent paths. Only that atom vibrates, harmonically and as in rev-vdW-DF2, with modes under 50 cm⁻¹ raised to that. At a top it has the two modes across its own motion.", "°C": [200, 300, 400], "from the face to the shallow state": {"route": "PET-MAD's route has 6 saddles, of which DFT tried the highest 4. DFT tried the tops of 3 routes.", "inward": {"barrier_eV": {"rev-vdW-DF2": 1.44, "RPBE": 1.48, "BEEF-vdW": 1.53, "r²SCAN+rVV10": 1.6, "range": "0.16 eV, 11% of their mean size"}, "rev-vdW-DF2_zero_point_change_to_the_top_eV": -0.02, "rev-vdW-DF2_prefactor_at_300_°C_per_s": "8.3e+12", "log10_rate_constant_per_s": {"rev-vdW-DF2": [-2.3, 0.4, 2.3], "RPBE": [-2.7, 0.1, 2.0], "BEEF-vdW": [-3.2, -0.4, 1.6], "r²SCAN+rVV10": [-4.0, -1.0, 1.1], "range": [1.7, 1.4, 1.2]}}, "outward": {"barrier_eV": {"rev-vdW-DF2": 0.37, "RPBE": 0.4, "BEEF-vdW": 0.41, "r²SCAN+rVV10": 0.44, "range": "0.07 eV, 17% of their mean size"}, "rev-vdW-DF2_zero_point_change_to_the_top_eV": -0.04, "rev-vdW-DF2_prefactor_at_300_°C_per_s": "1.3e+13", "log10_rate_constant_per_s": {"rev-vdW-DF2": [9.4, 10.1, 10.6], "RPBE": [9.2, 9.9, 10.5], "BEEF-vdW": [9.1, 9.9, 10.4], "r²SCAN+rVV10": [8.8, 9.6, 10.2], "range": [0.6, 0.5, 0.4]}}, "top_in_rev-vdW-DF2": {"depth_Å": 1.18, "height_over_the_clean_face's_outermost_atoms_Å": -1.74, "nearest_neighbours_Å": {"Si": [1.64, 1.8], "Mo": [1.74]}, "nearest_other_guest_Å": 3.87, "bader_charge_e": -0.64, "largest_move_of_a_film_atom_Å": 0.52, "strain_energy_of_the_film_without_its_guests_on_the_structures_mesh_eV": 1.13, "wavenumbers_cm-1": "486 1965", "it_and_its_neighbours_Å": "H 0.00 0.00 -1.74; Si -0.14 -1.53 -1.19; Mo -0.10 1.10 -3.08; Si -0.16 1.17 -0.38; H -2.69 -0.15 1.67; H 2.18 4.45 1.69; H 2.03 2.50 0.60; H 1.83 -0.09 1.67; H -2.05 4.41 1.69; H -2.66 2.54 0.57; H 2.48 -1.98 0.59"}, "minima_on_its_two_sides_in_rev-vdW-DF2": {"outer": {"is": "shallow", "depth_Å": 0.95, "eV_against_the_top_on_the_structures_mesh": -0.05}, "inner": {"is": "shallow", "depth_Å": 1.93, "eV_against_the_top_on_the_structures_mesh": -0.37}}}, "from the shallow state to the deep state": {"route": "PET-MAD's route has 3 saddles, of which DFT tried the highest 3.", "inward": {"barrier_eV": {"rev-vdW-DF2": 0.34, "RPBE": 0.33, "BEEF-vdW": 0.31, "r²SCAN+rVV10": 0.34, "range": "0.03 eV, 9% of their mean size"}, "rev-vdW-DF2_zero_point_change_to_the_top_eV": -0.05, "rev-vdW-DF2_prefactor_at_300_°C_per_s": "1.1e+13", "log10_rate_constant_per_s": {"rev-vdW-DF2": [9.9, 10.5, 10.9], "RPBE": [10.0, 10.6, 11.0], "BEEF-vdW": [10.2, 10.8, 11.1], "r²SCAN+rVV10": [9.9, 10.5, 10.9], "range": [0.3, 0.3, 0.2]}}, "outward": {"no_single_barrier_or_rate": "In rev-vdW-DF2 on the structures' mesh, the route passes a minimum 0.12 eV under this state, at a depth of 1.9 Å, from which it has to climb 0.33 eV. That minimum would hold the atom, and the top's height wouldn't give the time that this way takes.", "top_over_this_state_eV": {"rev-vdW-DF2": 0.21, "RPBE": 0.21, "BEEF-vdW": 0.2, "r²SCAN+rVV10": 0.23, "range": "0.03 eV, 14% of their mean size"}}, "top_in_rev-vdW-DF2": {"depth_Å": 1.92, "height_over_the_clean_face's_outermost_atoms_Å": -2.8, "nearest_neighbours_Å": {"Si": [1.68, 1.73]}, "nearest_other_guest_Å": 4.31, "bader_charge_e": -0.51, "largest_move_of_a_film_atom_Å": 0.61, "strain_energy_of_the_film_without_its_guests_on_the_structures_mesh_eV": 0.85, "wavenumbers_cm-1": "743 1485", "it_and_its_neighbours_Å": "H 0.00 0.00 -2.80; Si -0.06 0.05 -4.48; Si -0.10 0.06 -1.08; H -2.64 1.12 1.70; H -2.10 -3.35 1.69; H 2.03 3.84 0.60; H 2.00 1.21 1.69; H 2.59 -3.38 1.69; H -2.59 3.87 0.58; H 2.50 -0.75 0.62"}, "minima_on_its_two_sides_in_rev-vdW-DF2": {"outer": {"is": "shallow", "depth_Å": 1.93, "eV_against_the_top_on_the_structures_mesh": -0.23}, "inner": {"is": "shallow", "depth_Å": 1.93, "eV_against_the_top_on_the_structures_mesh": -0.33}}}}, "doubts": ["Some of these results are doubtful; see the notes after them."], "notes_on_the_results": {"doubts": ["The top before the deep state has a minimum on its inner side that lies 0.12 eV under that side's state, so the barrier from there is that much higher."]}, "run_times": ["rev-vdW-DF2 single points on a crystal at several volumes in VASP (3 atoms): 444 s on 16 vCPUs (AMD EPYC).", "RPBE single points on a crystal at several volumes in VASP (3 atoms): 72 s on 16 vCPUs (AMD EPYC).", "BEEF-vdW single points on a crystal at several volumes in VASP (3 atoms): 454 s on 16 vCPUs (AMD EPYC).", "r²SCAN+rVV10 single points on a crystal at several volumes in VASP (3 atoms): 568 s on 16 vCPUs (AMD EPYC).", "a search with the learned potential PET-MAD, 9 runs (68 to 76 atoms): 24 to 5,734 s each on 16 vCPUs (AMD EPYC, Intel Xeon).", "rev-vdW-DF2 relaxation of a slab in VASP, with the learned potential PET-MAD choosing the steps, 22 runs (68 to 76 atoms): 604 to 1,653 s each on 16 vCPUs (AMD EPYC, Intel Xeon).", "rev-vdW-DF2 single point on a slab in VASP, with Bader's charges by critic2, 11 runs (68 to 76 atoms): 434 to 1,100 s each on 16 vCPUs (AMD EPYC, Intel Xeon).", "RPBE, BEEF-vdW and r²SCAN+rVV10 single points on a slab in VASP, 6 runs (68 to 76 atoms): 2,379 to 3,485 s each on 16 vCPUs (AMD EPYC, Intel Xeon).", "rev-vdW-DF2 test for spin in VASP (68 atoms): 1,069 s on 16 vCPUs (AMD EPYC).", "rev-vdW-DF2 test for spin, force constants of a guest, and single point without it in VASP, 5 runs (76 atoms): 1,582 to 2,127 s each on 16 vCPUs (AMD EPYC).", "rev-vdW-DF2 search for a saddle in VASP, with the learned potential PET-MAD choosing the steps, 12 runs (76 atoms): 794 to 1,775 s each on 16 vCPUs (AMD EPYC, Intel Xeon).", "rev-vdW-DF2 band between two minima in VASP, with the learned potential PET-MAD choosing the steps (76 atoms): 1,770 s on 32 vCPUs (Intel Xeon).", "rev-vdW-DF2 relaxations from a saddle's two sides in VASP, with the learned potential PET-MAD choosing the steps, 3 runs (76 atoms): 894 to 1,912 s each on 16 vCPUs (AMD EPYC).", "rev-vdW-DF2 relaxation of a molecule, and its single points in four functionals, in VASP (2 atoms): 132 s on 16 vCPUs (AMD EPYC)."]}